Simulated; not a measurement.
{"formula": "Rh2NiGe", "space_group": "Fmmm", "property": "magnetic ordering temperature, exchange couplings and magnons", "method": {"name": "r²SCAN linear response, with a classical Monte Carlo", "program": "The DFT code and UppASD 6.0.2"}, "notes": ["The spins are turned slightly, with all the electrons free to relax, and the energy is mapped on E = −Σ J e·e over pairs of unit vectors, so a positive J favours parallel spins.", "The model leaves out anisotropy, which can hold a collinear order against a small gain.", "The Curie–Weiss temperature is much rougher than an ordering temperature, and can have the wrong sign where couplings compete.", "A coupling's neighbours are the number of such pairs that an atom of its first site has, on average.", "An element's sites are numbered as they come in the structure.", "The remaining notes are on the crystal's structure and ground state.", "r²SCAN can give a metal moments that are too large, or that the real one lacks, and can choose the wrong order."], "caution": "Some of these results are doubtful; see the notes after them.", "structure": {"cell": {"a": 6.733, "b": 7.802, "c": 7.916}, "sites": [["Rh", "8f", 0.25, 0.25, 0.25], ["Rh", "8g", 0.2061, 0, 0], ["Ni", "8h", 0, 0.2804, 0], ["Ge", "8i", 0, 0, 0.2701]], "relaxed_in": "r²SCAN", "starting_structure": "a calculated one from the Alexandria database"}, "values": {"curie_temperature_K": null, "mean_field_temperature_K": null, "curie_weiss_temperature_K": 167, "model_keeps_the_order": false, "magnon_bandwidth_meV": null, "mean_spins_with_what_they_induce_μB": {"Rh1": 0.27, "Rh2": 0.34, "Ni": 0.73}, "chief_couplings": [{"pair": "Rh2–Ni", "distance_Å": 2.59, "neighbours": 2, "J_meV": 16.6}, {"pair": "Rh2–Ni", "distance_Å": 2.62, "neighbours": 2, "J_meV": 16.6}, {"pair": "Rh2–Ni", "distance_Å": 4.94, "neighbours": 4, "J_meV": 1.7}, {"pair": "Rh1–Ni", "distance_Å": 2.61, "neighbours": 4, "J_meV": 9.8}, {"pair": "Rh2–Rh2", "distance_Å": 2.78, "neighbours": 1, "J_meV": 8.0}, {"pair": "Rh1–Rh2", "distance_Å": 2.79, "neighbours": 4, "J_meV": 1.0}, {"pair": "Rh1–Rh1", "distance_Å": 3.37, "neighbours": 2, "J_meV": 1.8}, {"pair": "Ni–Ni", "distance_Å": 3.4, "neighbours": 2, "J_meV": -7.6}, {"pair": "Ni–Ni", "distance_Å": 3.43, "neighbours": 1, "J_meV": -7.8}]}, "ground_state": {"method": "r²SCAN", "program": "dft", "energy_above_hull_meV_per_atom": 61, "magnetic_order": "ferromagnetic", "kind_of_order_is_decided_in_this_method": false}, "notes_on_the_results": {"notes": ["In this calculation it is a metal.", "All of one atom's couplings add up to: Rh1 +53.2, Rh2 +86.7, Ni +71.5 meV. The model fades them out between 12 and 24 Å, and each sum is of the faded ones, though the chief couplings are given whole. Couplings that aren't listed change these sums markedly.", "Cooled in UppASD, the model ends in a spiral with a period of about 24 Å, 0.54 meV per spin below this order. That gain is 1.5% of the cooled state's energy. In that state the Rh1–Ni pairs at 2.61 Å that are parallel in this order have a mean cosine of +0.87, and the Rh1–Ni pairs at 7.80 Å that are parallel in this order have a mean cosine of 0.00.", "In a classical Monte Carlo (UppASD) the cooled state orders at 158 K, against 288 K in mean field. Since that state isn't the collinear order that was calculated, neither of its temperatures is given as a value. Couplings from small turns may not hold so far from the calculated order, so they suggest only that turning some spins would lower it. Moments this small change their size as they turn, which the model leaves out, so the temperatures may be wrong by a factor of two or more.", "The response is on a k-mesh of 1,000 points, with a smearing of 0.1 eV.", "A metal's distant couplings converge slowly. In our test on 142 metals of up to 16 atoms, by the force theorem, a k-mesh 1.5 times as fine, with the couplings faded out by 36 Å, changed the mean-field temperature by a median 1%. It changed those stiffnesses and magnon speeds that we would give as values by a median 3%, and one in ten by over 14%, and it reversed the order's stability against small turns in 9 of the metals.", "The remaining notes are on the crystal's structure and ground state.", "The magnetic order is undecided, since the lowest states are too close to rank with confidence."]}, "run_times": {"this_property": ["r²SCAN single point (8 atoms, 144 k-points, spin-polarised, light settings): 14 s on 4 vCPUs (Intel Xeon).", "r²SCAN single point with exchange couplings (8 atoms, 10×10×10 k-mesh, spin-polarised): 10 min on 16 vCPUs (Intel Xeon).", "UppASD, classical Heisenberg Monte Carlo temperature scan with the model's ground state (6 spins and 10,051 couplings per cell, supercells of some thousands of spins): 15 min on 4 vCPUs (AMD EPYC).", "Together these used 3.8 vCPU-hours."]}}